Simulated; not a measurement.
{"formula": "AgCu2TeO6", "space_group": "C2/c", "property": "vacancy", "of": {"defect": "Cu vacancy", "charge": 0}, "method": {"name": "r²SCAN supercell, relaxed in a fixed cell", "program": "dft", "known_error": "In 25 pure metals the vacancy's energy was 0.3 eV from the measured one on average and up to 1.1 eV off, and five vacancies other than O's in compounds with a gap were 0.2 to 1.1 eV too low; no alloy or metallic compound was checked, and of magnetic compounds only two oxides, whose O vacancies were 0.3 and 0.9 eV too high."}, "notes": ["It is in an antiferromagnetic supercell of 80 atoms that repeats every 10.4 Å.", "In the compound the chemical potential of Cu is at most its element's, and wherever it is lower, the vacancy costs less by as much.", "Only the neutral defect was calculated, though in a crystal with a gap a charged one may cost less.", "The values leave out spin–orbit coupling.", "The remaining notes are on the crystal's structure and ground state.", "r²SCAN binds monovalent Cu in oxides too weakly against divalent Cu and the metal, by about 0.1 eV for each Cu atom in our test against measurement. So it makes Cu₂O unstable against CuO and Cu, though the real one is stable.", "r²SCAN can choose the wrong magnetic order, or give one to a crystal that really has none."], "caution": "The crystal's structure or ground state is in some doubt; see the notes after the results.", "structure": {"cell": {"a": 10.416, "b": 8.236, "c": 6.772, "beta": 110.6}, "sites": [["Ag", "4e", 0, 0.1222, 0.25], ["Cu", "8f", 0.1872, 0.45, 0.1132], ["Te", "4e", 0, 0.7339, 0.25], ["O", "8f", 0.0323, 0.3081, 0.0446], ["O", "8f", 0.1201, 0.0882, 0.7378], ["O", "8f", 0.1596, 0.4129, 0.823]], "relaxed_in": "r²SCAN", "starting_structure": "a calculated one from the Alexandria database"}, "values": {"formation_energy_with_its_atom_put_in_its_element_eV": 3.01, "the_same_with_no_atom_moved_eV": 4.05, "element_as": "fcc Cu (space group Fm-3m)", "change_of_net_moment_muB": 1.0}, "ground_state": {"method": "r²SCAN", "program": "dft", "energy_above_hull_meV_per_atom": 94, "magnetic_order": "antiferromagnetic"}, "notes_on_the_results": {"notes": ["Relaxing moves the nearest atoms: 4 O by between 0.10 Å inwards and 0.32 Å outwards. The distances that shorten by 0.4 Å or more, to under 3.6 Å, are 1 Ag–O from 3.11 to 2.29 Å, 1 Ag–O from 3.11 to 2.46 Å, 1 Cu–O from 3.34 to 2.90 Å and 1 O–O from 3.65 to 3.15 Å. One further Ag atom moves by 0.7 Å.", "The crystal's gap in r²SCAN is 0.45 eV, and the vacancy leaves 2.0 empty states in it, about 0.3 eV above the valence band.", "A learned potential (PET-OMat) gave DFT its first guess, and found no other low minimum by pushing the atoms around this vacancy. From the undistorted crystal, DFT reached the same energy. Four further starting structures for DFT had a new bond between two of the vacancy's anions. Those gave no clearly lower form. Also relaxed: the same site from a starting structure with bonded anions, 0.12 eV higher (its largest move is Ag's 0.57 Å and its shortest new contact is Ag–O at 2.34 Å); the same site from a starting structure with bonded anions, 0.21 eV higher (its largest move is Ag's 0.58 Å and its shortest new contact is Ag–O at 2.44 Å).", "The remaining notes are on the crystal's structure and ground state.", "Without a U, the gap in r²SCAN of a compound with moments on an open d shell can be several times too narrow."]}, "run_times": {"this_property": ["The learned potential PET-OMat, relaxations of a supercell with a vacancy (79 atoms, 1 defect position): 3.0 min on 16 vCPUs (Intel Xeon).", "r²SCAN relaxation in a fixed cell, 7 runs (12 k-points, spin-polarised): from 3.3 min (79 atoms, 9 steps) to 6.2 min (79 atoms, 16 steps) on 16 vCPUs, summing to 32 min.", "r²SCAN single point, 10 runs (spin-polarised): from 14 s (40 atoms, 24 k-points) to 6.1 min (79 atoms, 40 k-points) on 16 vCPUs, summing to 26 min.", "Together these used 16 vCPU-hours.", "Its runs, timed or not, include those on the perfect crystal, but not any shared ones behind its element's energy."]}}